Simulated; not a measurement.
{"film": "amorphous Ga–Zn oxide (Ga:Zn = 1:5)", "defect": "an oxygen vacancy", "method": "Plane-wave PAW DFT in VASP 6.6.1, with the potentials In_d, Ga_d_GW, Zn, O and H, at 450 eV, in a periodic amorphous cell of about 72 metal atoms, made self-consistent at the one k-point (¼, ¼, ¼). Each run begins with a rough one in PBEsol, which in a charged cell gives a BRMIX warning, as it starts from neutral atoms. Every run is a single point at a structure that r²SCAN relaxed in our DFT code, in a cell that a learned potential had quenched. A defect's structure is a minimum from a search about one site. It needn't be the lowest there, nor its charge the stable one. The cell has one defect for about 100 O, and a uniform background cancels any charge. Its O are matched to the perfect film's by the least movement, which also names any vacant site, and a distance from the defect is from the nearest of that site and its H. r²SCAN and LAK are meta-GGAs, and HSE06 is a screened hybrid. A shift is a core electron's binding energy, as XPS sees it, less its element's mean in the perfect cell. An initial-state shift has no hole, and is that of the depth of r²SCAN's 1s level, for the metals too. A shift with the hole comes from the cost in total energy of taking an electron from one atom's O 1s, In 3d, Ga 2p or Zn 2p shell and out of the cell, while the valence electrons relax, without spin, and the atoms and the other core electrons are held. That cost less the 1s level's depth is set against its mean over eight O, or two atoms of that metal, drawn at random from the perfect cell, and the difference is added to the initial-state shift. A defect's cell is aligned with the perfect one on the levels of the half of the atoms that lie furthest from the defect. The atoms described are any hydroxyl's O, the nearest metal to any H on metal and, where electrons are trapped, the nearby metal or pair of metals whose spheres gain most s electrons in r²SCAN. Beside an H, those must also match the metals that hold the electrons in our DFT code. If that leaves no O or no metal, the most changed one is added, which is that within 4 Å whose 1s level the defect moves most, up or down. In, Ga and Zn count as bonded to O within 2.65, 2.35 and 2.5 Å, and to H within 2.45, 2.2 and 2.25, and H to O within 1.3.", "film's_making": "The film is modelled by 7 cubic, periodic and stoichiometric cells of 150 atoms, with no surface and no hydrogen of their own. A learned potential cooled each from a melt, at 30 K/ps from 1,900 to 700 K, at no pressure. Most compositions were cooled more slowly, but those like this one then tend to crystallise. 1 more of this film's cells was dropped for beginning to crystallise. r²SCAN relaxed the cells to zero pressure, though a cube keeps a shear stress of about 1 GPa, and aged them: it put a vacancy (neutral, and +2) or a proton at each O, or a hydride beside each metal atom, relaxed, undid that and relaxed again, and kept any form that was over 0.04 eV lower with no O–O or metal–metal bond. A wider search can still find lower ones. A sputtered or ALD film isn't made so, and its structure may differ.", "known_errors": "An initial-state shift can have the wrong sign beside a defect: in our first 450 or so defects, r²SCAN's hole added 0.4 to 1.0 eV at a hydroxyl, and took 0.3 to 1.0 eV from a metal with trapped electrons, 0.2 ± 0.1 from a hydride's metal and 0.1 ± 0.2 from an O beside a vacancy. Beside a charged defect that was alone, with no free carriers, the shifts would be roughly 0.2 eV higher for each positive charge and lower for each negative one, which can be 100% of them, and that isn't added. The few drawn atoms leave the zero of the shifts with a hole unsure by about 0.04 eV, or 8% of a shift of 0.5 eV. In five defects' cells, a cutoff of 600 eV or four k-points moved r²SCAN's shifts by at most 0.01 eV, or 2% of their mean size. Between gases, such shifts were within about 5% of those of PySCF with all electrons, though each metal had only two or three gases. No larger cell was tried, and no second code has repeated a film.", "lab_check": "Against hydroxyls' measured O 1s shifts in eight crystalline hydroxides and oxyhydroxides, r²SCAN's were 14% (0.16 eV) off on average, mostly too small, which passes our bar of 25%. LAK's and HSE06's were 12% off. In amorphous InGaZnO₄, ZnGa₂O₄ and ZnAl₂O₄, seven separations of O 1s from a metal's line, less the same in that metal's own oxide, were 92% (0.23 eV) off in r²SCAN, which misses that bar, though the sources themselves scatter by 0.1 to 0.3 eV. The shifts of metal–metal bonds in GaSe and InSe had the right sign and were 33% too small, but are too few for a test. No shift at a vacancy or a hydride was checked.", "series": "XPS shifts: oxygen vacancies in amorphous Ga–Zn oxide (Ga:Zn = 1:5)", "cell": {"name": "cell 6, site 100", "atoms_with_no_defect": "Ga12 Zn60 O78", "side_Å": 12.24, "film's_density_g/cm³": 5.27}, "charge": "+2", "metals_about_the_vacant_site_in_the_perfect_film": "GaZn2", "atoms_within_4_Å_of_the_defect_or_described_below,_by_their_numbers_in_this_cell,_xyz_in_Å": "the vacant site: 0.00 0.00 0.00; Zn 30: 1.58 1.26 0.04; O 99: 2.29 -0.55 0.17; O 100: 0.10 2.51 -0.64; Zn 25: -2.65 0.12 0.22; Ga 5: 1.51 -2.01 0.98; Zn 46: -0.77 -2.29 -1.44; O 132: 0.59 -1.25 2.46; Zn 37: 0.39 0.75 2.87; O 142: 0.81 -2.87 -0.56; O 124: -2.45 -1.46 -1.07; Ga 3: -1.59 2.36 -1.32; O 73: -2.47 -1.38 1.51; O 139: -1.59 1.10 -2.60; O 112: 2.02 1.62 2.03; O 148: -2.67 1.97 0.15; O 101: -1.53 1.25 2.82; Zn 51: 1.14 2.27 -2.59; Zn 47: -1.10 -2.34 2.55; O 145: 2.62 2.19 -1.33; Zn 33: -2.40 -0.60 -2.86; Zn 21: 0.96 -0.86 -3.55; O 108: -0.76 -1.63 -3.40", "about_this_form": ["The film doesn't go back once this defect is undone, so its changes include a lasting rearrangement."], "atoms": [{"line": "O 1s of atom 99", "is": "the most changed O within 4 Å", "neighbours_(and_how_many_O_each_metal_has)": "Ga at 1.85 Å (4 O), Zn at 1.94 Å (4 O), Zn at 1.99 Å (4 O)", "from_the_defect_Å": 2.36, "in_the_perfect_film": "Ga at 1.83 Å (4 O), Zn at 1.99 Å (4 O), Zn at 2.02 Å (4 O), Zn at 2.27 Å (5 O)", "moved_from_there_Å": 0.43, "initial-state_shift_in_r²SCAN_eV": -0.01, "of_which_the_change_from_the_perfect_film_eV": 0.45, "shift_with_the_hole_eV": {"r²SCAN": 0.05, "LAK": 0.08, "HSE06": 0.05}}, {"line": "Zn 2p of atom 25", "is": "the most changed metal within 4 Å", "neighbours": "O at 1.86, 1.98, 2.05 and 2.12 Å; nearest metal Ga at 2.50 Å", "from_the_defect_Å": 2.67, "in_the_perfect_film": "O at 1.90, 1.95, 1.98 and 2.14 Å; nearest metal Ga at 2.76 Å", "moved_from_there_Å": 0.78, "initial-state_shift_in_r²SCAN_eV": 0.65, "of_which_the_change_from_the_perfect_film_eV": 0.85, "shift_with_the_hole_eV": {"r²SCAN": 0.52, "LAK": 0.54, "HSE06": 0.53}}], "other_atoms_within_4_Å": {"columns": "the atom (and its neighbours), its distance from the defect in Å, its initial-state shift in r²SCAN, and the change in that from the perfect film, in eV", "rows": ["Zn 30 (4 O, was 5 O) 2.02 0.48 0.65", "O 100 (GaZn3) 2.59 0.30 0.37", "Ga 5 (4 O) 2.70 0.35 0.31", "Zn 46 (4 O) 2.81 0.13 0.19", "O 132 (GaZn3) 2.82 0.60 0.03", "Zn 37 (4 O) 2.99 0.23 0.16", "O 142 (GaZn3) 3.03 0.47 0.06", "O 124 (GaZn3) 3.05 0.12 0.26", "Ga 3 (4 O) 3.14 -0.26 0.30", "O 73 (GaZn3) 3.21 0.06 0.12", "O 139 (GaZn2) 3.24 -0.32 0.05", "O 112 (GaZn3) 3.29 0.83 0.34", "O 148 (GaZn3) 3.32 0.32 0.44", "O 101 (Zn4) 3.45 0.04 0.06", "Zn 51 (4 O) 3.63 0.18 0.04", "Zn 47 (4 O) 3.64 0.22 0.02", "O 145 (Zn4) 3.66 -0.23 0.13", "Zn 33 (4 O) 3.78 -0.03 0.09", "Zn 21 (4 O) 3.78 0.27 -0.14", "O 108 (Zn4) 3.85 0.18 0.07"]}, "initial-state_shifts_in_r²SCAN_of_the_cell's_77_O": {"mean_change_from_the_perfect_film_of_the_12_within_4_Å_eV": 0.2, "greatest_eV": {"here": 0.99, "at_the_same_sites_in_the_perfect_film": 0.97}, "number_over_+0.8_eV": {"here": 2, "at_the_same_sites_in_the_perfect_film": 1}}, "rough_addition_to_the_shifts_beside_the_defect_if_it_were_alone,_with_no_background_or_free_carriers,_as_a_point_charge_in_the_film's_calculated_static_permittivity_eV": 0.49, "mean_seconds_for_one_hole_on_16_vCPUs,_with_the_last_two_starting_from_r²SCAN's_orbitals": {"the start in PBEsol": 181, "r²SCAN": 216, "LAK": 406, "HSE06": 2412}, "run_times": ["r²SCAN ground state, with core levels and field gradients, in VASP, 2 runs (149 to 150 atoms): 431 to 452 s each on 16 vCPUs (AMD EPYC, Intel Xeon).", "single points with a core hole in r²SCAN, then LAK, then HSE06, in VASP, 2 runs (149 atoms): 2,889 to 3,544 s each on 16 vCPUs (AMD EPYC, Intel Xeon).", "LAK ground state, with core levels and field gradients, in VASP (149 atoms): 303 s on 16 vCPUs (AMD EPYC).", "HSE06 ground state, with core levels and field gradients, in VASP (149 atoms): 2,239 s on 16 vCPUs (Intel Xeon)."]}